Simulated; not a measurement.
{"formula": "Rh5CuGa4", "space_group": "P4/mmm", "property": "electric field gradients and quadrupole couplings", "method": {"name": "r²SCAN", "program": "dft", "known_error": "In our tests on 74 crystals, 83 quadrupole couplings of various elements lay typically 10% from the measured ones, and within 25% four times in five, though small ones can be far off."}, "notes": ["The gradients are for atoms at rest. Vzz is the tensor's principal value of largest size. A coupling is the size of eQVzz/h, for the isotope's tabulated quadrupole moment Q (Stone, IAEA, INDC(NDS)-0833, 2021). A site's number counts its element's sites in the structure's order."], "values": {"sites": {"Rh1": {"Vzz_1e21_V_per_m2": -1.4, "asymmetry": 0.0}, "Rh2": {"Vzz_1e21_V_per_m2": -1.1, "asymmetry": 0.0}, "Rh3": {"Vzz_1e21_V_per_m2": 0.35, "asymmetry": 0.0}, "Cu": {"Vzz_1e21_V_per_m2": 1.24, "asymmetry": 0.0, "Vzz_axis": "along c (towards a neighbouring Ga)", "isotope": "63Cu", "quadrupole_coupling_size_MHz": 6.6, "highest_NQR_line_MHz": 3.3}, "Ga1": {"Vzz_1e21_V_per_m2": 0.05, "asymmetry": 0.0, "isotope": "69Ga", "quadrupole_coupling_size_MHz": 0.214, "highest_NQR_line_MHz": 0.107}, "Ga2": {"Vzz_1e21_V_per_m2": 0.12, "asymmetry": 0.0, "isotope": "69Ga", "quadrupole_coupling_size_MHz": 0.498, "highest_NQR_line_MHz": 0.249}}}, "structure": {"cell": {"a": 2.996, "c": 14.881}, "sites": [["Rh", "1a", 0, 0, 0], ["Rh", "2g", 0, 0, 0.1996], ["Rh", "2g", 0, 0, 0.3984], ["Cu", "1d", 0.5, 0.5, 0.5], ["Ga", "2h", 0.5, 0.5, 0.1021], ["Ga", "2h", 0.5, 0.5, 0.3075]], "relaxed_in": "r²SCAN", "starting_structure": "a calculated one from the Open Quantum Materials Database"}, "ground_state": {"method": "r²SCAN", "program": "dft", "energy_above_hull_meV_per_atom": 42, "magnetic_order": "none"}, "notes_on_the_results": {"notes": ["By Löwdin's projections, Cu's d orbitals hold 9.72 electrons, and dxy + dx²−y² − (dxz + dyz)/2 − dz² is +0.02, with z along the axis of Vzz. These counts move charge from anions to cations, so they compare only between sites with like neighbours, and to about 0.03 electron. A positive imbalance makes Vzz more positive, but uneven p orbitals, which aren't counted, often outweigh it.", "At Rh1, Rh2, Rh3, Ga1 and Ga2, a coarser mesh of k-points may change the gradient by up to a quarter, or by 0.04 × 10²¹ V/m² where it is small."]}, "run_times": {"this_property": ["r²SCAN single point with electric field gradients (10 atoms, 2,888 k-points): 17 s on 16 vCPUs (AMD EPYC).", "r²SCAN single point with electric field gradients (10 atoms, 1,350 k-points): 38 s on 4 vCPUs (AMD EPYC).", "r²SCAN single point (10 atoms, 676 k-points): 33 s on 4 vCPUs (AMD EPYC).", "Together these used 9.3 vCPU-minutes."]}}